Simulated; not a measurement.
{"formula": "LaFeN3", "space_group": "P-1", "property": "vacancy", "of": {"defect": "N vacancy", "site": ["N", "2i", 0.3, 0.7291, 0.0871], "charge": 0}, "method": {"name": "r²SCAN supercell, relaxed in a fixed cell", "program": "dft", "known_error": "In 25 pure metals the vacancy's energy was 0.3 eV from the measured one on average and up to 1.1 eV off; no alloy or metallic compound was checked, and of magnetic compounds only two oxides, whose O vacancies were 0.3 and 0.9 eV too high."}, "notes": ["It is in an antiferromagnetic supercell of 80 atoms that repeats every 9.6 Å.", "An element's sites are numbered in the order in which the structure lists them.", "The remaining notes are on the crystal's structure and ground state.", "r²SCAN can give a metal moments that are too large, or that the real one lacks, and can choose the wrong order."], "caution": "Some of these results are doubtful; see the notes after them.", "structure": {"cell": {"a": 4.065, "b": 5.432, "c": 6.404, "alpha": 72.73, "beta": 82.2, "gamma": 79.83}, "sites": [["La", "2i", 0.2243, 0.1717, 0.2332], ["Fe", "2i", 0.3606, 0.3914, 0.6682], ["N", "2i", 0.0026, 0.2925, 0.8445], ["N", "2i", 0.3, 0.7291, 0.0871], ["N", "2i", 0.3612, 0.7465, 0.5422]], "relaxed_in": "r²SCAN", "starting_structure": "a guess, made by putting other elements into another crystal's structure, and relaxing or resizing it with learned potentials"}, "values": {"formation_energy_with_its_atom_put_in_its_element_eV": 0.26, "the_same_with_no_atom_moved_eV": 1.13, "element_as": "N₂ molecules", "change_of_net_moment_muB": 1.0}, "ground_state": {"method": "r²SCAN", "program": "dft", "energy_above_hull_meV_per_atom": 150, "magnetic_order": "antiferromagnetic"}, "notes_on_the_results": {"notes": ["Of the sites that DFT relaxed, the cheapest is N2.", "Relaxing moves the nearest atom, N, by 0.49 Å inwards. The distances that shorten by 0.4 Å or more, to under 3.6 Å, are 1 Fe–N from 2.88 to 1.99 Å, 1 Fe–Fe from 4.07 to 3.21 Å, 1 Fe–N from 3.67 to 3.19 Å, 1 N–N from 3.59 to 3.17 Å, 1 N–N from 4.07 to 3.29 Å and 1 N–N from 3.85 to 3.42 Å.", "A learned potential (PET-OMat) gave DFT its first guesses, and found no other low minimum by pushing the atoms around this vacancy. From the undistorted crystal, DFT reached the same energy. Also relaxed: N1, at the same energy (its largest move is N's 0.77 Å and its shortest new contact is Fe–N at 1.87 Å); N3, 1.76 eV higher (its largest move is Fe's 0.24 Å). Part of that comparison is only on the relaxation's coarser k-points.", "The crystal lies above a mixture that has elemental N, so N's chemical potential in it may be above the element's, which would raise the energy by as much.", "The remaining notes are on the crystal's structure and ground state.", "The crystal's relaxation began in space group C2/m with 10 atoms in the primitive cell, and didn't keep that symmetry.", "The pattern of the opposed spins is in doubt, since the order that was lowest in rougher runs seems to lack a change of structure by which the ground state gained.", "Against the structure on which the magnetic orders were first compared, the lowest one's relaxation strains the crystal by up to 13.3% and shifts atoms by up to 0.45 Å.", "The ground state's bands, in r²SCAN, touch or overlap only slightly, and that functional can close a real gap."]}, "run_times": {"this_property": ["The learned potential PET-OMat, relaxations of a supercell with a vacancy (79 atoms, 3 defect positions): 77 s on 16 vCPUs (Intel Xeon).", "r²SCAN relaxation in a fixed cell, 6 runs (18 k-points, spin-polarised): from 3.1 min (80 atoms, 6 steps) to 7.2 min (79 atoms, 12 steps) on 16 vCPUs, summing to 28 min.", "r²SCAN single point, 5 runs (spin-polarised): from 7 s (20 atoms, 72 k-points) to 2.4 min (79 atoms, 18 k-points) on 16 vCPUs (AMD EPYC), summing to 6.5 min.", "r²SCAN single point, 2 runs (79 atoms, 144 k-points, spin-polarised): 10 min each on 32 vCPUs (Intel Xeon).", "Together these used 20 vCPU-hours.", "Its runs, timed or not, include those on the perfect crystal, but not any shared ones behind its element's energy."]}}